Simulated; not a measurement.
{"formula": "Ba2CaMoO6", "space_group": "Fm-3m", "property": "infrared spectrum", "method": {"name": "r²SCAN, from the harmonic vibrations at Γ and the Born charges", "program": "dft", "known_error": "In our tests of r²SCAN on 200 measured infrared and Raman lines of 41 crystals, half of the frequencies were within 1.6% and nine in ten within 7%, soft ones worst, but no intensity was compared with a measurement."}, "notes": ["By symmetry, the optical modes are A1g + Eg + 2T2g, seen in Raman spectra alone; 4T1u, seen in infrared spectra alone; and T1g + T2u, seen in neither.", "The lines are at their harmonic, transverse frequencies, and a negative one is imaginary. Stability away from Γ wasn't calculated. Intensities are areas, averaged over directions and for a mole of the formula as it's written. A relative one has the largest as 100, and is null where symmetry forbids the line. Only the main shares of the kinetic energy are given. A line with no motion named may still stretch bonds.", "The remaining notes are on the crystal's structure and ground state.", "The gap in r²SCAN is typically 20 to 30% too narrow, by our tests."], "caution": "Some of these results are doubtful; see the notes after them.", "structure": {"cell": {"a": 8.391}, "sites": [["Ba", "8c", 0.25, 0.25, 0.25], ["Ca", "4a", 0, 0, 0], ["Mo", "4b", 0.5, 0.5, 0.5], ["O", "24e", 0.2712, 0, 0]], "relaxed_in": "r²SCAN", "starting_structure": "a measured one from the Crystallography Open Database"}, "values": {"infrared_active_lines": 4, "strongest_line_cm-1": null, "as_calculated_for_the_unstable_structure": {"strongest_line_cm-1": 577, "its_intensity_km_per_mol": 5041, "total_intensity_km_per_mol": 11676, "highest_polar_longitudinal_frequency_cm-1": 731, "lines": [{"frequency_cm-1": -77, "symmetry": "T1g", "relative_intensity": null, "raman_active": false, "kinetic_energy": "O 100%", "motion": "turns MoO₆ groups"}, {"frequency_cm-1": 94, "symmetry": "T2g", "relative_intensity": null, "raman_active": true, "kinetic_energy": "Ba 100%"}, {"frequency_cm-1": 95, "symmetry": "T1u", "relative_intensity": 35, "raman_active": false, "kinetic_energy": "Ba 43%, O 38%, Mo 16%"}, {"frequency_cm-1": 172, "symmetry": "T2u", "relative_intensity": null, "raman_active": false, "kinetic_energy": "O 100%", "motion": "bends MoO₆ groups"}, {"frequency_cm-1": 249, "symmetry": "T1u", "relative_intensity": 84, "raman_active": false, "kinetic_energy": "Ca 52%, O 36%"}, {"frequency_cm-1": 338, "symmetry": "T1u", "relative_intensity": 13, "raman_active": false, "kinetic_energy": "Mo 50%, Ca 37%"}, {"frequency_cm-1": 403, "symmetry": "T2g", "relative_intensity": null, "raman_active": true, "kinetic_energy": "O 100%", "motion": "bends MoO₆ groups"}, {"frequency_cm-1": 556, "symmetry": "Eg", "relative_intensity": null, "raman_active": true, "kinetic_energy": "O 100%", "motion": "stretches Mo–O antisymmetrically"}, {"frequency_cm-1": 577, "symmetry": "T1u", "relative_intensity": 100, "raman_active": false, "kinetic_energy": "O 94%", "motion": "stretches Mo–O antisymmetrically"}, {"frequency_cm-1": 811, "symmetry": "A1g", "relative_intensity": null, "raman_active": true, "kinetic_energy": "O 100%", "motion": "stretches Mo–O symmetrically"}]}}, "measured": ["The measured highest Raman-active phonon that isn't an LO mode is 802 cm⁻¹, by Raman scattering (Liegeois-Duyckaerts and Tarte, Spectrochimica Acta Part A, 1974).", "A measured frequency includes anharmonicity, which a harmonic one leaves out, and a mode that the measurement doesn't see can lie higher."], "ground_state": {"method": "r²SCAN", "program": "dft", "energy_above_hull_meV_per_atom": 0, "magnetic_order": "none"}, "notes_on_the_results": {"notes": ["The second strongest line, at 249 cm⁻¹, is 84% as strong as the strongest, so a small error could make them change places. No line or strength counts as a value, since the structure is unstable.", "The Born charges, as means over directions and each element's atoms, are 2.76 for Ba, 3.28 for Ca, 7.07 for Mo and −2.64 for O. A flat surface's strongest phonon polariton, at which the permittivity is −1, lies at 699 cm⁻¹.", "An imaginary frequency means that in r²SCAN the crystal would distort along that vibration. Moving the atoms along the vibration at 77i cm⁻¹ would lower the space group to I4/m, R-3 or C2/m, or further, depending on how its components are combined."]}, "run_times": {"this_property": ["r²SCAN DFPT Γ-point phonons, permittivity and Born charges with their ground state (10 atoms, 5×5×5 k-mesh, 6×6×6 k-mesh for the field's response in a reduced basis): 76 s on 16 vCPUs (AMD EPYC)."]}}